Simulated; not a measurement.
{"formula": "C16H16O5", "space_group": "C2", "property": "relaxed structure and formation energy", "method": {"name": "r²SCAN+rVV10", "program": "dft", "known_error": "On molecular and organic crystals with hydrogen in our tests, none with a Hubbard U, it put 14 formation energies 0.1 eV per atom below their measured enthalpies, and made volumes 5% too small, on average. Its competing phases and elements may have used any of our builds. Put on one zero, their energies agreed within 0.13 meV per atom in nine of ten, but about one magnetic run in fifty ended in another state."}, "notes": ["The hull is built from a list of measured and predicted phases of these elements, in the same method. Most of those were relaxed by a learned potential and then loosely by DFT, which in a few left the potential's cell as it was.", "The formation energy leaves out zero-point energy, which matters with so much hydrogen.", "The cohesive energy is relative to free atoms, and not to free molecules.", "An organic compound can lie far above the hull and still keep, since its bonds change only over high barriers.", "The groups are judged by their atoms' distances, and leave out bonds to metals.", "A label such as C1 counts that element's sites, in the structure's order.", "The formation energy is relative to graphite, H₂ molecules and O₂ molecules.", "Our list of phases has no other structure of this formula, so none was compared.", "In a crystal of molecules, the gap in r²SCAN+rVV10 was typically 35 to 45% narrower than by G₀W₀ in our tests."], "values": {"formation_energy_eV_per_atom": -0.264, "energy_above_hull_meV_per_atom": 221, "cohesive_energy_eV_per_atom": 4.99, "band_gap_eV": 2.9, "gap_is_direct": false, "least_direct_gap_eV": 2.91, "density_g_per_cm3": 1.54, "volume_Å3_per_atom": 8.38, "magnetic_order": "none", "covalent_groups_of_non_metals_per_formula_unit": {"C16H16O5": 1}, "dimensions_of_bonding": 0, "is_polar": true, "nearest_neighbours_Å": {"H–O": 0.98, "C–H": 1.08, "C–O": 1.21, "C–C": 1.33}, "neighbours": {"C1 and C2": "1 H at 1.10 Å, 1 O at 1.42 to 1.48 Å and 2 C at 1.49 to 1.53 Å", "C3": "1 H at 1.09 Å and 3 C (2 at 1.52 and 1 at 1.55 Å)", "C4 and C14": "2 O at 1.21 to 1.36 Å and 1 C at 1.46 to 1.52 Å", "C5 and C7": "4 C at 1.50 to 1.55 Å", "C6 and C9": "1 H at 1.08 to 1.09 Å and 2 C (1 at 1.33 and 1 at 1.50 to 1.51 Å) (C–C–C 123 to 124°)", "C8 and C13": "3 C at 1.34 to 1.50 Å", "C10 and C11": "1 H at 1.08 to 1.09 Å and 2 C at 1.34 to 1.49 Å (C–C–C 120°)", "C12 and C15": "3 H at 1.09 Å and 1 C at 1.54 Å", "C16": "2 H at 1.09 Å (109° apart), 1 O at 1.46 Å and 1 C at 1.49 Å (O–C–C 110°)", "H1, H3, H4, H5, H6, H7, H8, H9, H10, H11, H12, H13, H14, H15 and H16": "1 C at 1.08 to 1.10 Å", "H2": "1 O at 0.98 Å, facing 1 O at 1.75 Å (O–H···O 169°)", "O1 and O4": "1 C at 1.21 to 1.22 Å", "O2 and O5": "2 C at 1.35 to 1.48 Å (109 to 118° apart)", "O3": "1 H at 0.98 Å and 1 C at 1.42 Å"}, "lowest_mixture_of_other_formulas": [{"formula": "H2O", "space_group": "R-3", "share_of_atoms": 0.405, "formation_energy_eV_per_atom": -1.067, "structure_is_from": "the Materials Project"}, {"formula": "C", "share_of_atoms": 0.392}, {"formula": "CH4", "space_group": "I-43m", "share_of_atoms": 0.203, "formation_energy_eV_per_atom": -0.258, "structure_is_from": "the Materials Project"}], "energy_above_that_mixture_meV_per_atom": 221}, "structure": {"cell": {"a": 16.875, "b": 7.827, "c": 12.545, "beta": 131.51}, "sites": [["C", "4c", 0.004, 0, 0.3099], ["C", "4c", 0.0219, 0.5814, 0.8734], ["C", "4c", 0.0296, 0.7339, 0.2275], ["C", "4c", 0.0337, 0.4891, 0.3416], ["C", "4c", 0.0543, 0.8597, 0.8036], ["C", "4c", 0.0758, 0.921, 0.4562], ["C", "4c", 0.0963, 0.6504, 0.3737], ["C", "4c", 0.1099, 0.9192, 0.9523], ["C", "4c", 0.1137, 0.7629, 0.4842], ["C", "4c", 0.117, 0.081, 0.9947], ["C", "4c", 0.1218, 0.6208, 0.0208], ["C", "4c", 0.1357, 0.7761, 0.8008], ["C", "4c", 0.1564, 0.7827, 0.0582], ["C", "4c", 0.1562, 0.1159, 0.1372], ["C", "4c", 0.2042, 0.5895, 0.4269], ["C", "4c", 0.2451, 0.8435, 0.2054], ["H", "4c", 0.0328, 0.5194, 0.12], ["H", "4c", 0.0351, 0.2121, 0.6554], ["H", "4c", 0.0517, 0.0755, 0.2955], ["H", "4c", 0.0797, 0.8038, 0.216], ["H", "4c", 0.0936, 1.0003, 0.541], ["H", "4c", 0.086, 0.1893, 0.9235], ["H", "4c", 0.0967, 0.7243, 0.6955], ["H", "4c", 0.1647, 0.7117, 0.5912], ["H", "4c", 0.1586, 0.5184, 0.0987], ["H", "4c", 0.1799, 0.6749, 0.8795], ["H", "4c", 0.1912, 0.8736, 0.8235], ["H", "4c", 0.1957, 0.5053, 0.3504], ["H", "4c", 0.1876, 0.383, 0.7838], ["H", "4c", 0.2461, 0.5202, 0.5267], ["H", "4c", 0.2279, 0.2496, 0.7127], ["H", "4c", 0.2519, 0.7005, 0.4474], ["O", "4c", 0.0435, 0.3949, 0.4263], ["O", "4c", 0.0357, 0.4552, 0.7991], ["O", "4c", 0.0723, 0.1074, 0.7089], ["O", "4c", 0.1391, 0.2481, 0.1701], ["O", "4c", 0.2111, 0.9913, 0.2369]], "relaxed_in": "r²SCAN+rVV10", "before_relaxation": {"source": "a measured one from the Crystallography Open Database", "space_group": "C2", "cell": {"a": 17.48, "b": 7.99, "c": 12.93, "beta": 132.34}, "sites": [["C", "4c", 0.0043, 0, 0.3072], ["C", "4c", 0.0229, 0.5904, 0.8743], ["C", "4c", 0.0279, 0.7387, 0.2281], ["C", "4c", 0.0299, 0.5001, 0.336], ["C", "4c", 0.0534, 0.8627, 0.8041], ["C", "4c", 0.0742, 0.9219, 0.4503], ["C", "4c", 0.0926, 0.6539, 0.3705], ["C", "4c", 0.1079, 0.924, 0.9509], ["C", "4c", 0.1096, 0.7665, 0.4782], ["C", "4c", 0.1163, 0.0817, 0.9937], ["C", "4c", 0.1206, 0.6314, 0.0205], ["C", "4c", 0.136, 0.785, 0.8071], ["C", "4c", 0.154, 0.7894, 0.0555], ["C", "4c", 0.1571, 0.1187, 0.1324], ["C", "4c", 0.2001, 0.5962, 0.4295], ["C", "4c", 0.2418, 0.8483, 0.2013], ["H", "4c", 0.0271, 0.5451, 0.1216], ["H", "4c", 0.0429, 0.1997, 0.6764], ["H", "4c", 0.0461, 0.0649, 0.2965], ["H", "4c", 0.074, 0.7975, 0.222], ["H", "4c", 0.094, 0.9874, 0.5244], ["H", "4c", 0.0953, 0.1695, 0.9323], ["H", "4c", 0.1027, 0.7367, 0.7176], ["H", "4c", 0.1465, 0.7249, 0.568], ["H", "4c", 0.158, 0.5468, 0.0867], ["H", "4c", 0.1733, 0.6996, 0.8777], ["H", "4c", 0.1833, 0.8704, 0.8281], ["H", "4c", 0.1916, 0.5244, 0.3629], ["H", "4c", 0.1995, 0.3762, 0.7886], ["H", "4c", 0.235, 0.5363, 0.5153], ["H", "4c", 0.2374, 0.2595, 0.733], ["H", "4c", 0.2404, 0.6922, 0.4469], ["O", "4c", 0.0365, 0.4067, 0.4153], ["O", "4c", 0.0373, 0.4663, 0.8042], ["O", "4c", 0.0697, 0.1085, 0.7121], ["O", "4c", 0.1435, 0.25, 0.1664], ["O", "4c", 0.2109, 0.9944, 0.2325]]}}, "measured": ["Measured at an unlisted temperature: a = 17.480 Å, b = 7.990 Å, c = 12.930 Å and β = 132.34° (Sun et al., Journal of natural products, 2012; COD 1503464). The relaxed volume is 7.0% smaller. In the measured cell, the relaxed fractional coordinates put every atom but H within 0.12 Å of its measured place, and every H within 0.27 Å. A measured place of H is often rough, above all where it was found with X-rays, which hardly see H and put it too near the atom that it is bonded to."], "notes_on_the_results": {"notes": ["DFT reaches this structure both by itself and after a learned potential has taken the relaxation's first steps. No distortion of lower symmetry was looked for, except any that an order of spins or orbitals brings, so the crystal may be unstable against one.", "Its volume ends 7% smaller than in the measured structure from which it began. The calculation leaves out thermal and zero-point expansion.", "The strongest bonds, judged by their lengths, form separate C₁₆H₁₆O₅ groups, and the shortest contact between those is H–O at 1.75 Å. Between atoms other than H it is O–O at 2.71 Å.", "No moments survive from a start with parallel spins.", "The band gap is indirect, from the zone-boundary point k = (0, 0, 0.5) to Γ. The least direct gap lies at Γ. Here k is in the reciprocal axes of the conventional cell."]}, "run_times": {"relaxation_and_ground_state": ["The learned potential PET-MAD, first guess at the structure, which DFT may not use (74 atoms): 45 s on 4 vCPUs (Intel Xeon).", "r²SCAN+rVV10 single point, 2 runs (74 atoms, 18 k-points, spin-polarised): 36 to 40 s each on 16 vCPUs (Intel Xeon).", "r²SCAN+rVV10 relaxation, 4 runs (74 atoms): from 31 s (16 k-points, 7 steps) to 58 s (18 k-points, 13 steps) on 16 vCPUs (Intel Xeon), summing to 3.0 min.", "r²SCAN+rVV10 single point with band energies, 2 runs (74 atoms, 18 k-points): 16 s (bands at 10 k-points) and 41 s (bands at 46 k-points) on 16 vCPUs (Intel Xeon).", "Together these used 87 vCPU-minutes."]}}